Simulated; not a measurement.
{"formula": "BiAuS2", "space_group": "Cm", "property": "relaxed structure and formation energy", "method": {"name": "r²SCAN+rVV10", "program": "dft"}, "notes": ["A learned potential took the relaxation's first steps, and DFT finished it. No distortion of lower symmetry was looked for, except any that an order of spins or orbitals brings, so the crystal may be unstable against one.", "The values with spin–orbit coupling rest on a further run, with no atom moved. All the others leave it out. In our tests on four compounds of Pb, formation energies lay 0.12 eV per atom below measured enthalpies on average without the coupling, and 0.03 below with it.", "The hull is built from a list of measured and predicted phases of these elements, in the same method. Most of those were relaxed by a learned potential and then loosely by DFT, which in a few left the potential's cell as it was.", "In our tests the cohesive energies of 22 transition metals missed by 0.4 eV per atom on average, and a compound carries its elements' errors in proportion.", "Without spin–orbit coupling, which lowers free atoms of Tl, Pb, Bi and Po, the cohesive energy is too high.", "A label such as Bi1 counts that element's sites, in the structure's order.", "The formation energy is relative to rhombohedral Bi, fcc Au and orthorhombic S₈.", "Without spin–orbit coupling, the gap in r²SCAN+rVV10 of a compound of Pb, Bi or Po can be far wider than the real one, as it is in PbTe and Bi₂Te₃.", "With spin–orbit coupling a gap in r²SCAN+rVV10 is usually too narrow, so it needn't be nearer the real one than the gap without."], "structure": {"cell": {"a": 12.49, "b": 7.554, "c": 4.172, "beta": 98.77}, "sites": [["Bi", "2a", 0, 0, 0], ["Bi", "2a", 0.4176, 0, 0.0105], ["Au", "4b", 0.162, 0.2574, 0.3761], ["S", "2a", 0.1739, 0, 0.6976], ["S", "2a", 0.6329, 0, 0.0329], ["S", "4b", 0.3971, 0.2639, 0.596]], "relaxed_in": "r²SCAN+rVV10", "before_relaxation": {"source": "a calculated one from the Alexandria database", "space_group": "Cm", "cell": {"a": 13.175, "b": 7.605, "c": 4.36, "beta": 102.22}, "sites": [["Bi", "2a", 0, 0, 0], ["Bi", "2a", 0.4179, 0, 0.0369], ["Au", "4b", 0.1534, 0.2561, 0.4316], ["S", "2a", 0.1696, 0, 0.7466], ["S", "2a", 0.6248, 0, 0.1001], ["S", "4b", 0.3949, 0.2583, 0.6232]]}}, "values": {"formation_energy_eV_per_atom": -0.237, "energy_above_hull_meV_per_atom": 69, "cohesive_energy_eV_per_atom": 3.37, "band_gap_eV": 1.2, "gap_is_direct": false, "least_direct_gap_eV": 1.31, "density_g_per_cm3": 8.03, "volume_Å3_per_atom": 24.31, "magnetic_order": "none", "formation_energy_with_spin_orbit_eV_per_atom": -0.162, "band_gap_with_spin_orbit_eV": 0.74, "least_direct_gap_with_spin_orbit_eV": 0.82, "dimensions_of_bonding": 3, "is_polar": true, "nearest_neighbours_Å": {"Au–S": 2.32, "Bi–S": 2.63}, "neighbours": {"Bi1": "3 S (2 at 2.65 and 1 at 2.67 Å) and 2 Au at 3.06 Å [BiS₃, with angles of 85 and 93°; 1 more S at 3.36 Å]", "Bi2": "6 S (3 at 2.63 to 2.68 and 3 at 3.12 to 3.19 Å)", "Au": "3 S (1 at 2.32, 1 at 2.35 and 1 at 2.94 Å, the nearest two 174° apart) and 1 Bi at 3.06 Å [AuS₃Bi, with angles of 75 to 174°; 2 more S at 3.36 to 3.46 Å]", "S1": "2 Au at 2.35 Å (111° apart) and 2 Bi at 2.67 and 3.12 Å", "S2": "2 Au at 2.32 Å (104° apart) and 1 Bi at 2.68 Å", "S3": "3 Bi (1 at 2.63, 1 at 2.65 and 1 at 3.19 Å) and 1 Au at 2.94 Å"}, "shortest_distances_of_other_pairs_Å": {"Au–Au": 3.66, "Bi–Bi": 3.92}, "lowest_mixture_of_other_formulas": [{"formula": "Bi2S3", "space_group": "Pnma", "share_of_atoms": 0.625, "formation_energy_eV_per_atom": -0.454, "structure_is_from": "the Materials Project"}, {"formula": "AuS", "space_group": "C2/m", "share_of_atoms": 0.25, "formation_energy_eV_per_atom": -0.089, "structure_is_from": "our own calculations"}, {"formula": "Au", "share_of_atoms": 0.125}], "energy_above_that_mixture_meV_per_atom": 69}, "notes_on_the_results": {"notes": ["Through its 3 S, Bi1 shares corners with 5 Bi (Bi–S–Bi 96 to 145°) and 4 Au. Through its 6 S, Bi2 shares edges with 2 Bi and 2 Au, and corners with 5 Bi (Bi–S–Bi 96 to 145°) and 4 Au. Through its 3 S, Au shares an edge with 1 Bi, and corners with 4 Bi and 2 Au (Au–S–Au 104 to 111°).", "Another structure of this formula, one built by analogy with a form of AgBiS₂, in space group P3_221, lies 13 meV per atom below the crystal. That structure has a formation energy of −0.251 eV per atom and 24.4 Å³ per atom, and is listed with 12 atoms in its primitive cell. On its own mesh of k-points, that structure's gap is 0.9 eV in r²SCAN+rVV10 (a full calculation, which looks between those k-points, may find it up to 1 eV narrower, or closed).", "No moments survive from a start with parallel spins.", "The band gap is indirect, from Γ to a point near k = (0, 0.24, 0). At their nearest, the two edges' k-points lie 0.20 Å⁻¹ apart. The least direct gap lies at a point near k = (0, 0.19, 0). Here k is in the reciprocal axes of the conventional cell."], "on_the_method": {"known_error": "On compounds with a large volume per atom in our tests, it missed measured formation enthalpies by 0.06 eV per atom and volumes by 1.7% on average. Its competing phases and elements may have used any of our builds. Put on one zero, their energies agreed within 0.13 meV per atom in nine of ten, but about one magnetic run in fifty ended in another state."}}, "run_times": {"relaxation_and_ground_state": ["The learned potential PET-MAD, first guess at the structure, which DFT may not use (8 atoms): 12 s on 4 vCPUs (AMD EPYC).", "r²SCAN+rVV10 single point, 2 runs (8 atoms): 7 s (32 k-points) and 16 s (45 k-points, spin-polarised) on 4 vCPUs (AMD EPYC).", "r²SCAN+rVV10 relaxation, 2 runs (8 atoms): 25 s (48 k-points, 7 steps) and 27 s (45 k-points, 10 steps) on 4 vCPUs (AMD EPYC).", "r²SCAN+rVV10 relaxation (8 atoms, 210 k-points, 7 steps): 21 s on 16 vCPUs (AMD EPYC).", "r²SCAN+rVV10 single point with band energies (8 atoms, 48 k-points, bands at 105 k-points): 9 s on 16 vCPUs (AMD EPYC).", "r²SCAN+rVV10 single point with band energies, 3 runs (8 atoms, 48 k-points): from 14 s (bands at 30 k-points) to 16 s (bands at 44 k-points) on 4 vCPUs (AMD EPYC), summing to 46 s.", "r²SCAN+rVV10+SOC single point with band energies, 2 runs (8 atoms, 32 k-points): 10 s (bands at 12 k-points) and 14 s (with a search for the band edges over many further k-points) on 16 vCPUs (AMD EPYC).", "Together these used 23 vCPU-minutes."]}}